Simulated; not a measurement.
{"formula": "La3Co3Sb", "space_group": "P2_1/m", "property": "Mössbauer parameters", "of": {"nucleus": "121Sb"}, "method": {"name": "r²SCAN", "program": "dft", "known_error": "In our tests its isomer shifts missed 16 measured ones by 0.5 mm/s on average, and its quadrupole couplings missed 83 measured ones of various elements, three of them Sb's, by 10% in the median."}, "notes": ["The parameters are for atoms at rest. Velocities are for the γ ray of 37.13 keV. The coupling is eQVzz, for the ground level's tabulated quadrupole moment Q of −543 mb (Stone, IAEA, INDC(NDS)-0833, 2021).", "The hyperfine field rests on the calculated magnetic order, leaves out its orbital and dipolar parts, and isn't given as a value. At Sb in Pd₂MnSb it was 15% too large (Phys. Rev. C 13, OSTI 7362589).", "The isomer shift is against InSb, from the density at the nucleus by a straight line that is fitted to the measured shifts of 16 sites. In our tests that line put InSb itself at +0.47 mm/s, and not at zero. How well it ranks similar crystals hasn't been tested.", "Spin–orbit coupling is left out, which can move the gradients at and beside Sb. In our tests it moved some heavy elements' by next to nothing, and Bi's in Bi₂Se₃ by over half.", "The gradients are those of the magnetic state, whose order, uneven filling of the orbitals or slight distortion can give a site a gradient or an asymmetry that the structure's symmetry forbids.", "The remaining notes are on the crystal's structure and ground state.", "r²SCAN puts the magnetic metals Cr, Fe and Co too low in energy beside many of their compounds, so one that has been made can seem unstable, most of all where that element is among its competing phases.", "r²SCAN can give a metal moments that are too large, or that the real one lacks, and can choose the wrong order."], "structure": {"cell": {"a": 9.452, "b": 4.384, "c": 9.604, "beta": 119}, "sites": [["La", "2e", 0.0704, 0.25, 0.3924], ["La", "2e", 0.3155, 0.25, 0.9325], ["La", "2e", 0.6122, 0.25, 0.682], ["Co", "2e", 0.1357, 0.25, 0.1394], ["Co", "2e", 0.8649, 0.25, 0.0123], ["Co", "2e", 0.9733, 0.25, 0.8486], ["Sb", "2e", 0.6664, 0.25, 0.3311]], "relaxed_in": "r²SCAN", "starting_structure": "a calculated one from the Alexandria database"}, "values": {"sites": {"Sb": {"isomer_shift_mm_per_s": 1.18, "quadrupole_coupling_mm_per_s": 2.61, "Vzz_1e21_V_per_m2": -5.96, "asymmetry": 0.32, "Vzz_axis": "along b", "contact_hyperfine_field_T": null}}}, "ground_state": {"method": "r²SCAN", "program": "dft", "energy_above_hull_meV_per_atom": 124, "magnetic_order": "antiferromagnetic"}, "notes_on_the_results": {"notes": ["At Sb the calculation gives a contact hyperfine field of size 4.0 T.", "By Löwdin's projections, Sb's valence shell holds 1.57 s and 3.89 p electrons, of which the p orbital along the axis of Vzz holds 1.32 electrons, and the two across it 1.28 each on average. These counts move charge from anions to cations, so they compare only between sites with like neighbours, and to about 0.03 electron. In our tests an imbalance of under 0.2 electron followed the gradient poorly. In a few test crystals an s electron was worth about −19 mm/s of shift, and a p electron +1.", "The remaining notes are on the crystal's structure and ground state.", "The crystal's relaxation began in space group P6_3/m with 14 atoms in the primitive cell, and didn't keep that symmetry."]}, "run_times": {"this_property": ["r²SCAN single point with electric field gradients, 2 runs (28 atoms, spin-polarised): 2.5 min (84 k-points) and 4.2 min (144 k-points) on 16 vCPUs (Intel Xeon).", "r²SCAN single point (28 atoms, 198 k-points, spin-polarised): 13 min on 16 vCPUs (Intel Xeon).", "Together these used 5.3 vCPU-hours."]}}